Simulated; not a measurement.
{"formula": "Ti4Cr2Si5", "space_group": "Ibam", "property": "magnetic ground state among collinear orders", "method": {"name": "r²SCAN", "program": "dft", "known_error": "On metals of V to Ni other than oxides and halides in our tests, it told rightly whether a magnet has a net moment or is an antiferromagnet in 82 of 96, made strong magnets' net moments 14% too large on average, and gave moments to 13 of 22 that have no magnetic order. Its competing phases and elements may have used any of our builds. Put on one zero, their energies agreed within 0.13 meV per atom in nine of ten, but about one magnetic run in fifty ended in another state."}, "notes": ["The moments are spins alone, and a site's is that within a sphere whose radius is about 0.4 of its atom's shortest bond.", "r²SCAN puts the magnetic metals Cr, Fe and Co too low in energy beside many of their compounds, so one that has been made can seem unstable, most of all where that element is among its competing phases.", "Plain r²SCAN's moments in the antiferromagnetic metals that we tested were about right where the measured ones are large, but 1 to 2 μB too high where those are about 2 μB or less. Plain r²SCAN also gives moments, small or large, to many metals that have no magnetic order."], "caution": "Some of these results are doubtful; see the notes after them.", "values": {"magnetic_order": "antiferromagnetic", "kind_of_order_is_decided_in_this_method": true, "net_moment_μB_per_formula_unit": 0.0, "site_moments_μB": {"Cr": [1.54, -1.54]}, "list_of_orders": [{"order": "the ground state's order (spins opposed in all of the Cr–Cr pairs at 2.43 Å, all at 4.29 Å and all at 6.11 Å)", "energy_meV_per_magnetic_atom": -34}, {"order": "spins opposed in all of the Cr–Cr pairs at 2.43 Å, all at 4.29 Å and none at 6.11 Å", "energy_meV_per_magnetic_atom": -33}, {"order": "spins opposed in all of the Cr–Cr pairs at 2.43 Å, half at 4.29 Å and all at 6.11 Å", "energy_meV_per_magnetic_atom": -26}, {"order": "spins opposed in all of the Cr–Cr pairs at 2.43 Å, half at 4.29 Å and none at 6.11 Å (1.2 μB on Cr)", "energy_meV_per_magnetic_atom": -19.8}, {"order": "no moments", "energy_meV_per_magnetic_atom": 0}]}, "structure": {"cell": {"a": 7.718, "b": 16.117, "c": 4.884}, "sites": [["Ti", "8j", 0.1112, 0.1416, 0], ["Ti", "8j", 0.2446, 0.4359, 0], ["Cr", "8g", 0, 0.3093, 0.25], ["Si", "4a", 0, 0, 0.25], ["Si", "8j", 0.0849, 0.5669, 0], ["Si", "8j", 0.2038, 0.7835, 0]], "relaxed_in": "r²SCAN", "starting_structure": "a calculated one from the Alexandria database"}, "ground_state": {"method": "r²SCAN", "program": "dft", "energy_above_hull_meV_per_atom": 18}, "notes_on_the_results": {"notes": ["By their coarse meshes of k-points, the list's energies can be several meV off.", "Spins are opposed in all of the Cr–Cr pairs at 2.44 Å. The spins form alternating (111) layers, 2.0 Å apart.", "This is the lowest state found from 24 collinear starts. The list's distances and energies, per Cr, are from rougher runs with fewer k-points, on the structure relaxed from parallel spins. With the two compared states relaxed and with the full k-points, this state lies 43 meV per Cr below the state without moments. The list leaves out further states, from −15.9 up."]}}